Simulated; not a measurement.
{"formula": "Cs2KTiBr6", "space_group": "Immm", "property": "magnetic ordering temperature, exchange couplings and magnons", "method": {"name": "r²SCAN+U+rVV10 (U = 1.4 eV on Ti) fit to collinear orders' energies, with a classical Monte Carlo", "program": "The DFT code and UppASD 6.0.2", "known_error": "On oxides and fluorides with a U it was mostly too low, and came within a quarter of the measured ordering temperature for 7 of 9 in our first test but only 1 of 11 in a second, where it gave 0.1 to 2 times the measured one, and it was far too high for a ferromagnetic iodide."}, "notes": ["These values belong to the calculated collinear order, which may well not be the real one, and another order would have others.", "The couplings are from the energies of collinear orders, with the relaxed crystal held. 12 runs were made, in cells of up to 40 atoms. The k-meshes have 9 to 18 points.", "The Curie–Weiss temperature is much rougher than an ordering temperature, and can have the wrong sign where couplings compete.", "With the same couplings, quantum spins S would have mean-field and Curie–Weiss temperatures (S + 1)/S times as large as these classical ones.", "With a U the couplings and magnons may still be too strong. Classical spins order too low, which can hide that in the temperature.", "The remaining notes are on the crystal's structure and ground state.", "In our tests on five chlorides and bromides, the gap in r²SCAN with a U was up to 1.5 eV too narrow.", "r²SCAN+U+rVV10 can choose the wrong magnetic order, or give one to a crystal that really has none.", "A U can give moments to a compound with one d electron that really has none, as it does the metal SrVO₃, and VO₂, whose ions really pair.", "With a U, an order of the d orbitals can distort a crystal far more than it really does."], "caution": "Some of these results are doubtful; see the notes after them.", "values": {"curie_temperature_K": null}, "structure": {"cell": {"a": 7.929, "b": 7.991, "c": 11.313}, "sites": [["Cs", "4i", 0, 0, 0.2505], ["K", "2b", 0, 0.5, 0.5], ["Ti", "2d", 0.5, 0, 0.5], ["Br", "4j", 0.5, 0, 0.2701], ["Br", "8n", 0.2285, 0.2707, 0]], "relaxed_in": "r²SCAN+U+rVV10 (U = 1.4 eV on Ti)", "starting_structure": "a calculated one from the Alexandria database"}, "ground_state": {"method": "r²SCAN+U+rVV10", "program": "dft", "energy_above_hull_meV_per_atom": 17, "magnetic_order": "ferromagnetic", "kind_of_order_is_decided_in_this_method": false}, "notes_on_the_results": {"notes": ["The fit is too poor for any of the figures below to be given as a value. Such a misfit comes from couplings of more than two spins, from orbitals that are filled differently in different orders, or from longer couplings than could be fitted.", "They are fitted to E = −Σ J e·e over pairs of unit vectors, so a positive J favours parallel spins. There are 3 couplings, out to 8.0 Å, which take in those of longer bonds. Of the couplings, 2 are too small to tell from none, and taken as none. The fit misses the energies by 0.01 meV per spin, where those energies span 0.06 meV per spin. The spins are Ti 1.0 μB, by the orders' net moments.", "The chief couplings in meV, each with the first atom's number of such neighbours: Ti–Ti −0.03 (2 at 7.93 Å).", "All of one atom's couplings add up to: Ti −0.05 meV.", "Cooled in UppASD, the model ends in a spiral or canted state, 0.05 meV per spin below this order. In that state the Ti–Ti pairs at 7.93 Å that are parallel in this order have a mean cosine of −1.00.", "In a classical Monte Carlo (UppASD) it is disordered even at a twenty-fifth of the 0.20 K of mean field, so no ordering temperature or magnons are given. Its couplings of over a twentieth of the strongest join the spins only into chains. The Curie–Weiss temperature is −0.20 K for these classical spins.", "The remaining notes are on the crystal's structure and ground state.", "The crystal's structure is within 0.1 Å of space group Fm-3m.", "The crystal's relaxation began in space group Fm-3m with 10 atoms in the primitive cell, and didn't keep that symmetry.", "The magnetic order is undecided, since the lowest states are too close to rank with confidence. The spins lie 7.9 Å or more apart and hardly couple, so they would be paramagnetic at all but the lowest temperatures.", "The gap depends on the order: in r²SCAN+U+rVV10 and on the same k-points, another state, with opposed spins and no net moment, has a gap that is 0.16 eV wider."]}, "run_times": {"this_property": ["r²SCAN+U+rVV10 single point, 12 runs (spin-polarised): from 5 s (20 atoms, 18 k-points) to 30 s (40 atoms, 9 k-points) on 16 vCPUs, summing to 2.5 min.", "UppASD, classical Heisenberg Monte Carlo temperature scan with the model's ground state (1 spin and 1 coupling per cell, supercells of some thousands of spins): 17 s on 16 vCPUs (AMD EPYC).", "Together these used 45 vCPU-minutes."]}}